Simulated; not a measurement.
{"formula": "CeEuCo2Ge2C", "space_group": "Cm", "property": "relaxed structure and formation energy", "method": {"name": "r²SCAN", "program": "dft", "known_error": "On magnetic metals in our tests, it missed measured formation enthalpies by 0.08 eV per atom and volumes by 2% on average. Its competing phases and elements may have used any of our builds. Put on one zero, their energies agreed within 0.13 meV per atom in nine of ten, but about one magnetic run in fifty ended in another state."}, "notes": ["A learned potential took the relaxation's first steps, and DFT finished it. No distortion of lower symmetry was looked for, except any that an order of spins or orbitals brings, so the crystal may be unstable against one.", "The hull is built from a list of measured and predicted phases of these elements, in the same method. Most of those were relaxed by a learned potential and then loosely by DFT, which in a few left the potential's cell as it was.", "In our tests the cohesive energies of 22 transition metals missed by 0.4 eV per atom on average, and a compound carries its elements' errors in proportion.", "The states at the Fermi level are averaged over about 0.1 eV.", "A label such as Co1 counts that element's sites, in the structure's order.", "Our list of phases has no other structure of this formula, so none was compared.", "r²SCAN can give a metal moments that are too large, or that the real one lacks, and can choose the wrong order.", "The moment on Ce is the spin alone, without the orbital moment, which opposes the spin and is usually larger."], "caution": "Some of these results are doubtful; see the notes after them.", "structure": {"cell": {"a": 10.972, "b": 4.034, "c": 7.041, "beta": 128.58}, "sites": [["Ce", "2a", 0, 0, 0], ["Eu", "2a", 0.1129, 0, 0.5921], ["Co", "2a", 0.3664, 0, 0.2147], ["Co", "2a", 0.7406, 0, 0.3674], ["Ge", "2a", 0.378, 0, 0.5635], ["Ge", "2a", 0.732, 0, 0.0227], ["C", "2a", 0.5525, 0, 0.2881]], "relaxed_in": "r²SCAN", "before_relaxation": {"source": "a calculated one from the Open Quantum Materials Database", "space_group": "Cm", "cell": {"a": 10.979, "b": 4.075, "c": 7.12, "beta": 128.64}, "sites": [["Ce", "2a", 0, 0, 0], ["Eu", "2a", 0.1183, 0, 0.5982], ["Co", "2a", 0.3744, 0, 0.2255], ["Co", "2a", 0.748, 0, 0.3776], ["Ge", "2a", 0.384, 0, 0.5665], ["Ge", "2a", 0.7365, 0, 0.0307], ["C", "2a", 0.5607, 0, 0.2996]]}}, "values": {"formation_energy_eV_per_atom": -0.505, "energy_above_hull_meV_per_atom": 12, "cohesive_energy_eV_per_atom": 4.93, "band_gap_eV": 0.0, "states_at_fermi_level_per_eV_per_atom": 0.54, "unenhanced_sommerfeld_coefficient_mJ_per_K2_per_mol_of_atoms": 1.27, "density_g_per_cm3": 7.73, "volume_Å3_per_atom": 17.4, "magnetic_order": "antiferromagnetic", "kind_of_order_is_decided_in_this_method": true, "net_moment_μB_per_formula_unit": 0.0, "dimensions_of_bonding": 3, "is_polar": true, "nearest_neighbours_Å": {"Co–C": 1.77, "Co–Ge": 2.36, "Ce–C": 2.66, "Eu–C": 2.71}, "neighbours": {"Ce": "2 C at 2.66 Å (99° apart), 6 Co at 3.04 to 3.48 Å, 6 Ge at 3.04 to 3.52 Å and 4 Eu (1 at 3.53, 1 at 3.77 and 2 at 3.89 Å)", "Eu": "2 C at 2.71 Å (96° apart), 6 Ge at 3.04 to 3.56 Å, 6 Co at 3.08 to 3.43 Å and 4 Ce (1 at 3.53, 1 at 3.77 and 2 at 3.89 Å)", "Co1": "1 C at 1.77 Å, 3 Ge (2 at 2.36 and 1 at 2.38 Å), 2 Co at 3.00 Å, 3 Eu (2 at 3.08 and 1 at 3.43 Å) and 3 Ce (1 at 3.30 and 2 at 3.36 Å)", "Co2": "1 C at 1.77 Å, 3 Ge (1 at 2.37 and 2 at 2.38 Å), 2 Co at 3.00 Å, 2 Ce at 3.04 Å and 3 Eu (1 at 3.34 and 2 at 3.36 Å)", "Ge1": "3 Co at 2.38 Å, 3 Eu (1 at 3.04 and 2 at 3.18 Å), 1 Ge at 3.14 Å and 2 Ce at 3.19 Å [1 more Ce at 3.52 Å]", "Ge2": "3 Co (2 at 2.36 and 1 at 2.37 Å), 3 Ce (1 at 3.04 and 2 at 3.17 Å), 1 Ge at 3.14 Å and 2 Eu at 3.17 Å [1 more Eu at 3.56 Å]", "C": "2 Co at 1.77 Å (179° apart), 2 Ce at 2.66 Å and 2 Eu at 2.71 Å [CCo₂Ce₂Eu₂ octahedron, angles 82 to 99°]"}, "lowest_mixture_of_other_formulas": [{"formula": "CeCo2Ge2", "space_group": "I4/mmm", "share_of_atoms": 0.357, "formation_energy_eV_per_atom": -0.538, "structure_is_from": "the Materials Project"}, {"formula": "EuGe", "space_group": "Cmcm", "share_of_atoms": 0.286, "formation_energy_eV_per_atom": -0.809, "structure_is_from": "the Materials Project"}, {"formula": "CeCoC2", "space_group": "Cc", "share_of_atoms": 0.286, "formation_energy_eV_per_atom": -0.325, "structure_is_from": "the Materials Project"}, {"formula": "Co", "share_of_atoms": 0.071}], "energy_above_that_mixture_meV_per_atom": 12}, "notes_on_the_results": {"notes": ["The formation energy is relative to fcc Ce, distorted bcc Eu (antiferromagnetic in r²SCAN), ferromagnetic fcc Co (lower in r²SCAN than its usual form), diamond Ge and graphite.", "r²SCAN leaves the 4f electron of trivalent Ce at the Fermi level, which can make an insulator a metal. A partly filled 4f shell has several states in r²SCAN, and a calculation can end in one that is up to 0.1 eV per atom above the lowest. r²SCAN puts Eu's filled 4f levels too high, which narrows the gap of a compound of divalent Eu or closes it, and its volume can be 5% too small. It also binds trivalent Eu too weakly, by about 0.6 eV for each Eu atom beyond its usual error, in our test against measurement. r²SCAN puts the magnetic metals Cr, Fe and Co too low in energy beside many of their compounds, so one that has been made can seem unstable, most of all where that element is among its competing phases. In our tests, the formation energies of CoSb, Co₂P, Zr₂Co, HfCo₂, FeGe, FeSi and Cr₃Si lay about 0.1 to 0.2 eV per atom above measured ones, but those of Pt's alloys with Cr or Fe (CrPt₃, FePt, FePt₃ and Fe₃Pt) lay about as far below.", "In its magnetic order, a distortion strains the crystal by up to 0.4% and shifts atoms by up to 0.02 Å, which is averaged out in the structure that is given."]}, "run_times": {"relaxation_and_ground_state": ["The learned potential PET-OMat, first guess at the structure, which DFT may not use (7 atoms): 11 s on 4 vCPUs (AMD EPYC).", "r²SCAN single point, 7 runs (7 atoms, spin-polarised): from 35 s (80 k-points) to 80 s (288 k-points, light settings) on 4 vCPUs (Intel Xeon), summing to 6.9 min.", "r²SCAN single point, 30 runs (14 atoms, spin-polarised): from 13 s (150 k-points, light settings) to 3.3 min (360 k-points) on 16 vCPUs, summing to 25 min.", "r²SCAN relaxation, 4 runs (spin-polarised): from 56 s (7 atoms, 360 k-points, 6 steps) to 96 s (7 atoms, 720 k-points, 5 steps) on 16 vCPUs (Intel Xeon), summing to 5.1 min.", "r²SCAN single point, 4 runs (7 atoms, spin-polarised, light settings): from 6.3 min (288 k-points) to 7.5 min (300 k-points) on 4 vCPUs (Intel Xeon), summing to 27 min.", "r²SCAN single point, 2 runs (spin-polarised): 7.6 min (7 atoms, 720 k-points) and 8.1 min (14 atoms, 150 k-points, light settings) on 16 vCPUs (Intel Xeon).", "r²SCAN single point with band energies (14 atoms, 360 k-points, bands at 469 k-points, spin-polarised): 2.2 min on 16 vCPUs (Intel Xeon).", "Together these used 15 vCPU-hours."]}}